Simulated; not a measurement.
{"formula": "Zr4CuP", "space_group": "P4/mcc", "property": "Raman spectrum", "method": {"name": "harmonic modes at Γ, from force constants by perturbation theory in r²SCAN", "program": "The DFT code, with our own scripts for the modes and their symmetries", "known_error": "In our tests on 8 metals, half of 23 measured Raman lines were met within 2.1%, but three were 13 to 15% off."}, "notes": ["Only a few kinds of bond are examined in naming a mode's motion, so it may also stretch others.", "The lines' areas aren't calculated.", "The k-points can move a metal's low modes far: in our tests a denser mesh raised one by half in one metal, and made a large imaginary one real in another."], "caution": "Some of these results are doubtful; see the notes after them.", "values": {"lines_allowed_by_symmetry": 10, "strongest_line_cm-1": null, "strongest_line_percent_of_area": null, "strongest_line_efficiency_1e-9_per_cm_per_sr": null, "total_efficiency_1e-9_per_cm_per_sr": null, "lines": [{"frequency_cm-1": 132, "symmetry": "Eg", "kinetic_energy_and_motion": "Zr 85%"}, {"frequency_cm-1": 140, "symmetry": "Eg", "kinetic_energy_and_motion": "Zr 81%, Cu 18%"}, {"frequency_cm-1": 141, "symmetry": "B2g", "kinetic_energy_and_motion": "Zr 100%"}, {"frequency_cm-1": 163, "symmetry": "Eg", "kinetic_energy_and_motion": "Cu 69%, Zr 29%"}, {"frequency_cm-1": 166, "symmetry": "B1g", "kinetic_energy_and_motion": "Zr 100%"}, {"frequency_cm-1": 178, "symmetry": "A1g", "kinetic_energy_and_motion": "Zr 100%"}, {"frequency_cm-1": 184, "symmetry": "B2g", "kinetic_energy_and_motion": "Zr 100%"}, {"frequency_cm-1": 186, "symmetry": "B1g", "kinetic_energy_and_motion": "Zr 100%"}, {"frequency_cm-1": 197, "symmetry": "A1g", "kinetic_energy_and_motion": "Zr 100%"}, {"frequency_cm-1": 316, "symmetry": "Eg", "kinetic_energy_and_motion": "P 95%; stretches Zr–P"}], "optical_modes_by_where_symmetry_allows_them": {"Raman": "2A1g + 2B1g + 2B2g + 4Eg", "infrared": "2A2u + 5Eu", "neither Raman nor infrared": "A1u + 4A2g + B1u + B2u"}}, "structure": {"cell": {"a": 6.499, "c": 5.355}, "sites": [["Zr", "8m", 0.1599, 0.3465, 0], ["Cu", "2a", 0, 0, 0.25], ["P", "2c", 0.5, 0.5, 0.25]], "relaxed_in": "r²SCAN", "starting_structure": "a calculated one from the Materials Project"}, "ground_state": {"method": "r²SCAN", "program": "dft", "energy_above_hull_meV_per_atom": 65, "magnetic_order": "none"}, "notes_on_the_results": {"notes": ["In r²SCAN the crystal has no gap, so any laser would be in resonance.", "A separate calculation of its harmonic spectrum, by frozen waves, found no imaginary mode at its own wavevectors."]}, "run_times": {"this_property": ["r²SCAN DFPT Γ-point phonons with their ground state (12 atoms, 384 k-points): 13 min on 16 vCPUs (AMD EPYC)."]}}